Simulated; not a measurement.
{"material": "amorphous SiO₂/largely crystalline HfO₂ with an oxide layer of 50% Pa and 50% Ta, at 3.6×10¹⁴ cations/cm²", "family": "thinner and thicker dipole layers between amorphous silica and largely crystalline hafnia", "design": {"dopant": "Ta", "codopant": "Pa", "share": 50, "cations": 4}, "added_cations_1e14_per_cm2": {"Pa": 1.81, "Ta": 1.81}, "method": "Learned potentials made this structure. NEP89 quenched the two films, and PET-MAD relaxed them, and then, with every mass set to 25 u, melted the middle of the stack at 5000 K, held it at 3200 K for 4.5 ps, cooled it to 1400 K in 9 ps and then to 100 K, and relaxed it. r²SCAN at 500 eV (PAW, Γ point, dipole correction) then relaxed it for up to 12 steps, towards 0.12 eV/Å. Atoms tagged 0 stayed where the potentials put them, and those tagged 2 moved as one body. The undoped stacks' and crystalline oxides' values were calculated beforehand in the DFT code, with the same PAW files. A threshold shift is the vacuum step of a blank, which is the same stack with a layer of HfO₂, less this stack's. The blank's layer has as many cations as this one. What HSE06 adds to the blank is taken from a blank with eight. No cell was tested for whether bonds still join the silica to the hafnia.", "check_against_measurements": "At this dose the method failed its check. With La, Al and Y, mean shifts from the blank were 0.165 V off, where predicting no shift gives 0.166, though the three came out in the measured order. From the stack with no layer, which wasn't the check's zero, they were 0.05 V off. The measured values were interpolated or scaled from other doses, and the other elements and quantities are unchecked at this one. No measured shift was compared for Pa. Measured with Ta alone, in other stacks: about +0.1 V from a cap of unknown dose (Sato et al., VLSI Symposium 2008).", "limits": "There is no silicon channel, gate metal or fixed charge, and the layer was put at the interface by hand. The potentials have no explicit long-range electrostatics. PET-MAD's energies favour large dipoles more than r²SCAN's do, so it probably exaggerates differences between layers. The slab's free faces can set its gap. The melt's height is fixed by an assumed volume for each oxide, which the added thickness mostly repeats.", "note": "This is one small glass. Its step scatters from glass to glass by 0.6 to 1.2 V, depending on the layer, so only the mean of many is a prediction. A state's shares are as the DFT code divides it among the atoms, and another division would give other shares.", "zero_of_the_shifts": "The blank only adds HfO₂ to HfO₂, which should shift nothing, yet its vacuum step lies 0.21 ± 0.05 V from that of the stack with no layer, for an unknown cause. So the zero of these shifts is unsure by about that much, and those from the blank were mostly more negative than the measured ones.", "threshold_shift_of_all_cells_V": {"mean": -0.216, "standard_error": 0.064, "cells": 125, "mean_from_the_stack_with_no_layer": -0.003}, "r2SCAN": {"vacuum_step_hafnia_less_silica_eV": -1.118, "slab_gap_eV": 2.506, "highest_filled_state_shares": {"O": 0.95, "Si": 0.0, "Hf": 0.05, "Pa": 0.0, "Ta": 0.0}, "lowest_empty_state_shares": {"O": 0.1, "Si": 0.0, "Hf": 0.01, "Pa": 0.89, "Ta": 0.0}, "threshold_shift_V": -0.768, "largest_force_left_eV_per_angstrom": 0.046, "dopants": {"Pa": {"effective_coordination_number": 5.43, "oxygen_bond_angstrom": 2.185, "share_of_its_oxygens_on_Si": 0.55, "share_of_its_oxygens_on_Hf": 0.55}, "Ta": {"effective_coordination_number": 5.24, "oxygen_bond_angstrom": 1.957, "share_of_its_oxygens_on_Si": 0.55, "share_of_its_oxygens_on_Hf": 0.64}}, "Si_O_Si_bridges": 39, "oxygens_on_one_Si": 18, "O_O_bonds": 0}, "structure_from_the_learned_potentials": {"cell_angstrom": [10.5, 10.5, 29.0], "elements": "O O Si O Si Si Si O O O O Si O O O O O O O Si O Si O Si O Si Si O O Si O Si O O O O O Si O O Si O Si Si O O Si O O O O Si Si O O O Si O Si O O O O O O O O Si O Si Si O Hf O O Hf O Hf O O Hf O Hf O O O O O Hf Hf O O Hf O O O O Hf O O Hf O O O O O O O Hf Hf O O O O Hf O Hf O Hf Hf O O Hf Hf Hf O O Hf O O Hf O Hf O O O O Hf O Hf O O O O Pa O O O O Ta O O Pa O Ta O O O", "tags": "01110001101101101001010101101101101111000100010111111011000110001001110122111111122221211221121121211211112212212122222112221121222221112211212111111111111111", "positions_angstrom": [[1.367, 3.552, 9.318], [1.576, 5.523, 11.192], [6.694, 5.175, 9.862], [5.411, 3.041, 12.558], [2.68, 0.043, 7.522], [1.785, 3.06, 7.821], [7.221, 2.867, 6.206], [3.267, 1.744, 13.415], [9.106, 9.955, 11.417], [1.906, 1.447, 7.754], [8.82, 7.882, 10.369], [5.379, 7.612, 11.567], [5.672, 4.278, 8.909], [8.71, 5.524, 15.609], [5.113, 7.373, 13.159], [3.459, 10.0, 8.868], [3.312, 4.349, 13.818], [0.466, 3.497, 6.896], [2.461, 7.602, 8.848], [0.386, 10.193, 14.825], [6.526, 1.433, 5.805], [0.872, 6.355, 12.41], [8.234, 2.994, 7.558], [7.839, 9.176, 10.673], [9.153, 5.465, 6.828], [2.715, 5.54, 14.764], [8.458, 1.366, 15.364], [6.089, 9.77, 7.039], [7.008, 1.925, 14.852], [5.337, 8.611, 14.216], [8.081, 5.749, 9.147], [10.134, 8.742, 10.886], [0.303, 3.266, 11.623], [5.876, 3.805, 6.419], [4.619, 3.612, 15.989], [10.004, 5.52, 12.77], [5.847, 6.325, 10.703], [1.585, 3.915, 10.866], [10.291, 7.312, 8.142], [7.688, 7.738, 7.617], [4.943, 3.433, 7.73], [4.039, 0.982, 15.776], [8.811, 6.591, 7.949], [9.366, 3.856, 6.676], [3.839, 0.305, 6.375], [3.972, 8.216, 10.978], [5.399, 0.698, 6.771], [3.019, 3.351, 11.395], [8.425, 3.25, 12.922], [2.755, 2.307, 17.614], [6.564, 8.746, 11.543], [9.937, 3.852, 12.859], [6.884, 3.807, 12.62], [5.242, 8.067, 8.829], [6.37, 5.728, 17.194], [8.107, 0.197, 16.419], [3.756, 8.474, 9.4], [8.5, 3.417, 5.287], [6.584, 8.789, 8.206], [7.16, 4.257, 11.095], [10.136, 8.756, 15.065], [1.533, 9.385, 7.226], [3.312, 3.668, 7.519], [7.314, 9.8, 9.255], [9.708, 0.782, 14.483], [0.505, 9.265, 9.619], [5.182, 1.82, 7.962], [4.101, 2.31, 16.731], [6.638, 4.741, 13.94], [3.806, 3.175, 12.809], [1.046, 8.33, 8.405], [0.502, 7.858, 11.914], [8.391, 9.633, 22.179], [4.893, 0.569, 23.706], [7.973, 8.452, 17.79], [8.625, 0.098, 18.369], [10.156, 6.788, 17.59], [6.841, 5.146, 19.288], [8.432, 9.339, 20.085], [4.415, 1.536, 19.948], [10.058, 2.879, 19.529], [10.139, 5.501, 21.898], [1.387, 4.382, 22.183], [3.141, 0.245, 21.894], [3.14, 5.492, 21.888], [1.185, 7.04, 19.769], [10.141, 0.25, 21.886], [8.02, 6.798, 19.648], [1.451, 5.65, 18.344], [6.641, 6.968, 23.28], [1.389, 0.567, 23.707], [1.454, 0.146, 15.984], [4.974, 10.109, 17.211], [1.386, 3.009, 23.657], [2.826, 7.299, 17.897], [6.501, 10.397, 18.672], [4.886, 3.011, 23.661], [10.261, 4.333, 15.947], [3.139, 2.967, 21.701], [1.523, 10.024, 13.616], [6.252, 2.049, 19.561], [8.388, 5.821, 23.713], [4.24, 9.043, 15.406], [1.439, 4.338, 20.016], [4.797, 9.167, 20.143], [1.419, 1.83, 19.712], [10.14, 8.224, 21.7], [6.64, 8.222, 21.696], [6.549, 8.348, 19.488], [10.141, 6.971, 23.285], [4.89, 5.819, 23.702], [1.637, 5.208, 15.984], [10.141, 2.974, 21.699], [8.319, 1.616, 19.708], [3.141, 6.966, 23.276], [3.14, 8.218, 21.692], [10.142, 1.717, 23.281], [6.642, 0.25, 21.889], [6.641, 1.715, 23.284], [3.141, 3.028, 19.592], [8.506, 4.247, 20.099], [8.392, 0.567, 23.707], [1.39, 9.632, 22.178], [3.141, 1.716, 23.285], [9.828, 7.842, 19.428], [5.209, 3.967, 19.982], [8.39, 8.263, 23.653], [2.984, 8.435, 19.604], [4.89, 8.26, 23.65], [8.392, 3.009, 23.655], [4.89, 4.378, 22.182], [6.641, 5.497, 21.891], [8.391, 4.384, 22.185], [3.252, 9.966, 18.095], [3.42, 4.885, 18.249], [0.055, 4.126, 17.93], [1.392, 8.261, 23.651], [4.892, 9.632, 22.178], [1.543, 9.682, 20.017], [1.374, 0.416, 18.23], [1.392, 5.82, 23.708], [10.135, 1.462, 17.999], [6.635, 2.97, 21.704], [8.918, 2.801, 16.06], [8.624, 7.682, 16.051], [5.353, 1.706, 17.58], [0.242, 3.527, 14.216], [5.303, 6.573, 19.414], [5.359, 8.18, 17.616], [3.236, 0.08, 14.252], [4.731, 9.907, 13.29], [10.343, 9.449, 18.207], [6.793, 3.874, 15.89], [7.015, 3.464, 18.085], [4.482, 6.382, 17.474], [1.87, 6.474, 13.7], [3.944, 6.226, 15.616], [6.795, 8.439, 14.902]]}, "structure_after_r2SCAN": {"cell_angstrom": [10.5, 10.5, 29.0], "elements": "O O Si O Si Si Si O O O O Si O O O O O O O Si O Si O Si O Si Si O O Si O Si O O O O O Si O O Si O Si Si O O Si O O O O Si Si O O O Si O Si O O O O O O O O Si O Si Si O Hf O O Hf O Hf O O Hf O Hf O O O O O Hf Hf O O Hf O O O O Hf O O Hf O O O O O O O Hf Hf O O O O Hf O Hf O Hf Hf O O Hf Hf Hf O O Hf O O Hf O Hf O O O O Hf O Hf O O O O Pa O O O O Ta O O Pa O Ta O O O", "tags": "01110001101101101001010101101101101111000100010111111011000110001001110122111111122221211221121121211211112212212122222112221121222221112211212111111111111111", "positions_angstrom": [[1.367, 3.552, 9.318], [1.61, 5.463, 11.195], [6.702, 5.164, 9.857], [5.435, 2.973, 12.502], [2.68, 0.043, 7.522], [1.785, 3.06, 7.821], [7.221, 2.867, 6.206], [3.324, 1.646, 13.363], [9.117, 9.91, 11.431], [1.906, 1.447, 7.754], [8.825, 7.868, 10.328], [5.387, 7.584, 11.549], [5.672, 4.278, 8.909], [8.708, 5.395, 15.641], [5.131, 7.294, 13.132], [3.459, 10.0, 8.868], [3.3, 4.25, 13.773], [0.466, 3.497, 6.896], [2.461, 7.602, 8.848], [0.407, 10.085, 14.766], [6.526, 1.433, 5.805], [0.874, 6.28, 12.396], [8.234, 2.994, 7.558], [7.85, 9.159, 10.664], [9.153, 5.465, 6.828], [2.707, 5.431, 14.732], [8.465, 1.232, 15.297], [6.089, 9.77, 7.039], [7.02, 1.816, 14.805], [5.378, 8.522, 14.195], [8.081, 5.749, 9.147], [10.138, 8.704, 10.878], [0.34, 3.18, 11.597], [5.876, 3.805, 6.419], [4.655, 3.489, 15.941], [10.017, 5.418, 12.74], [5.836, 6.304, 10.673], [1.616, 3.862, 10.865], [10.291, 7.312, 8.142], [7.688, 7.738, 7.617], [4.943, 3.433, 7.73], [4.023, 0.862, 15.749], [8.811, 6.591, 7.949], [9.366, 3.856, 6.676], [3.839, 0.305, 6.375], [3.981, 8.214, 10.976], [5.399, 0.698, 6.771], [3.05, 3.272, 11.35], [8.444, 3.142, 12.856], [2.738, 2.198, 17.557], [6.585, 8.702, 11.532], [9.956, 3.748, 12.824], [6.909, 3.727, 12.586], [5.242, 8.067, 8.829], [6.337, 5.588, 17.15], [8.143, 0.042, 16.344], [3.756, 8.474, 9.4], [8.5, 3.417, 5.287], [6.584, 8.789, 8.206], [7.182, 4.248, 11.086], [10.169, 8.638, 15.008], [1.533, 9.385, 7.226], [3.312, 3.668, 7.519], [7.314, 9.8, 9.255], [9.717, 0.659, 14.407], [0.505, 9.265, 9.619], [5.182, 1.82, 7.962], [4.093, 2.204, 16.688], [6.672, 4.627, 13.926], [3.832, 3.088, 12.765], [1.046, 8.33, 8.405], [0.486, 7.782, 11.895], [8.357, 9.483, 22.133], [4.859, 0.419, 23.66], [7.914, 8.307, 17.737], [8.58, -0.034, 18.32], [10.143, 6.686, 17.558], [6.84, 5.02, 19.23], [8.408, 9.201, 20.03], [4.408, 1.386, 19.927], [10.031, 2.737, 19.485], [10.104, 5.351, 21.851], [1.352, 4.232, 22.137], [3.107, 0.095, 21.848], [3.105, 5.342, 21.842], [1.168, 6.881, 19.749], [10.107, 0.1, 21.84], [8.022, 6.662, 19.595], [1.436, 5.504, 18.327], [6.607, 6.818, 23.233], [1.355, 0.417, 23.661], [1.416, 0.046, 15.96], [4.932, 9.995, 17.203], [1.352, 2.859, 23.611], [2.792, 7.155, 17.862], [6.476, 10.259, 18.618], [4.852, 2.861, 23.615], [10.259, 4.192, 15.914], [3.104, 2.817, 21.655], [1.558, 9.928, 13.576], [6.235, 1.932, 19.555], [8.354, 5.671, 23.667], [4.251, 8.941, 15.36], [1.418, 4.18, 19.973], [4.766, 9.029, 20.093], [1.402, 1.674, 19.65], [10.105, 8.074, 21.654], [6.606, 8.072, 21.65], [6.519, 8.211, 19.454], [10.106, 6.821, 23.239], [4.856, 5.669, 23.656], [1.638, 5.056, 15.944], [10.107, 2.824, 21.653], [8.29, 1.467, 19.673], [3.107, 6.816, 23.23], [3.106, 8.068, 21.646], [10.107, 1.567, 23.235], [6.608, 0.1, 21.843], [6.607, 1.565, 23.238], [3.117, 2.861, 19.549], [8.469, 4.09, 20.053], [8.357, 0.417, 23.661], [1.356, 9.482, 22.132], [3.106, 1.566, 23.239], [9.828, 7.724, 19.425], [5.209, 3.826, 19.913], [8.355, 8.113, 23.606], [2.951, 8.303, 19.563], [4.855, 8.11, 23.604], [8.358, 2.859, 23.608], [4.855, 4.228, 22.136], [6.607, 5.347, 21.845], [8.356, 4.234, 22.138], [3.201, 9.829, 18.066], [3.404, 4.754, 18.216], [0.029, 4.0, 17.898], [1.358, 8.111, 23.605], [4.857, 9.482, 22.132], [1.462, 9.504, 19.964], [1.322, 0.266, 18.171], [1.358, 5.67, 23.662], [10.094, 1.33, 17.962], [6.601, 2.82, 21.657], [8.924, 2.664, 16.004], [8.68, 7.593, 16.056], [5.326, 1.606, 17.56], [0.248, 3.4, 14.179], [5.303, 6.433, 19.369], [5.298, 8.059, 17.584], [3.284, -0.02, 14.198], [4.819, 9.832, 13.27], [10.286, 9.299, 18.126], [6.824, 3.768, 15.872], [7.047, 3.341, 18.011], [4.458, 6.251, 17.44], [1.859, 6.396, 13.698], [3.932, 6.123, 15.574], [6.826, 8.316, 14.892]]}, "run_times": ["melt and quench of 2 cells with the learned potential PET-MAD, 64 runs (158 atoms): 1,996 to 6,061 s each on 4 vCPUs (AMD EPYC, Intel Xeon).", "r²SCAN relaxation, 128 runs (158 atoms): 222 to 3,724 s each on 16 vCPUs (AMD EPYC, Intel Xeon).", "HSE06 single point, 4 runs (158 atoms): 370 to 707 s each on 16 vCPUs (AMD EPYC, Intel Xeon)."]}